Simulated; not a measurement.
{"material": "amorphous SiO₂/largely crystalline HfO₂ with an oxide layer of 75% Yb and 25% Mg", "family": "dipole layers between amorphous silica and largely crystalline hafnia", "design": {"dopant": "Mg", "codopant": "Yb", "share": 75}, "added_cations_1e14_per_cm2": {"Mg": 1.81, "Yb": 5.44}, "method": "Learned potentials made this structure. NEP89 quenched the two films, and PET-MAD relaxed them, and then, with every mass set to 25 u, melted the middle of the stack at 5000 K, held it at 3200 K for 4.5 ps, cooled it to 1400 K in 9 ps and then to 100 K, and relaxed it. r²SCAN in VASP at 420 eV (PAW, Γ point, dipole correction) then relaxed it for up to 12 steps, towards 0.12 eV/Å. Atoms tagged 0 stayed where the potentials put them, and those tagged 2 moved as one body. A threshold shift is the vacuum step of a blank, which is the same stack with a layer of HfO₂, less this stack's. The learned potential is poor for open 4f shells, so it melted Lu in place of Yb, and only the DFT relaxation tells the two apart. There Yb is trivalent, with its 4f electrons held in the core, so their levels are left out of the gap. Our DFT code has no PAW file of Eu, Gd or Yb with 4f in the core, so VASP calculated these cells. The undoped ones are our DFT code's.", "check_against_measurements": "This method missed its check: for six elements, differences between mean shifts were 0.32 V off, where 0.25 was allowed and predicting no change gives 0.44. That supports a large change's direction, and not its size. The other quantities are unchecked. No measured shift was compared for Yb.", "limits": "There is no silicon channel, gate metal or fixed charge, and the layer was put at the interface by hand. The potentials have no explicit long-range electrostatics. PET-MAD's energies favour large dipoles more than r²SCAN's do, so it probably exaggerates differences between layers. The slab's free faces can set its gap. The melt's height is fixed by an assumed volume for each oxide, which the added thickness mostly repeats.", "note": "This is one small glass. Its step scatters from glass to glass by 0.6 to 1.2 V, depending on the layer, so only the mean of many is a prediction. A state's shares are of its weight inside VASP's PAW spheres, and another division would give other shares.", "zero_of_the_shifts": "The blank only adds HfO₂ to HfO₂, which should shift nothing, yet its vacuum step lies 0.26 ± 0.05 V from that of the stack with no layer, for an unknown cause. So the zero of these shifts is unsure by about that much, and those from the blank were mostly more negative than the measured ones.", "threshold_shift_of_all_cells_V": {"mean": -0.277, "standard_error": 0.067, "cells": 126, "mean_from_the_stack_with_no_layer": -0.003}, "r2SCAN": {"vacuum_step_hafnia_less_silica_eV": -2.176, "slab_gap_eV": 3.282, "highest_filled_state_shares": {"O": 0.97, "Si": 0.03, "Hf": 0.0, "Yb": 0.0, "Mg": 0.0}, "lowest_empty_state_shares": {"O": 0.14, "Si": 0.0, "Hf": 0.86, "Yb": 0.0, "Mg": 0.0}, "threshold_shift_V": 0.617, "largest_force_left_eV_per_angstrom": 0.098, "dopants": {"Mg": {"effective_coordination_number": 3.83, "oxygen_bond_angstrom": 1.984, "share_of_its_oxygens_on_Si": 0.88, "share_of_its_oxygens_on_Hf": 0.25}, "Yb": {"effective_coordination_number": 4.82, "oxygen_bond_angstrom": 2.182, "share_of_its_oxygens_on_Si": 0.62, "share_of_its_oxygens_on_Hf": 0.5}}, "Si_O_Si_bridges": 37, "oxygens_on_one_Si": 21, "O_O_bonds": 0}, "structure_from_the_learned_potentials": {"cell_angstrom": [10.5, 10.5, 29.0], "elements": "O O Si O O O O Si Si O O Si O O O Si O O Si Si Si O O Si O O O Si O O Si Si O O O O O Si Si O O O Si Si O O Si O O Si O O O O O O O O O Si O Si Si O O O O Si Si O O Si O Hf O Hf O Hf Hf O O Hf Hf O O O O Hf O O O O O O O Hf O Hf O Hf O Hf O O Hf O O Hf O O O Hf O Hf O O O O O Hf O O O Hf O O O O Hf Hf O Hf Hf Hf O O O Hf O O O O O Hf Yb O Yb Yb O O O Yb Yb O Yb Mg Mg O O O O O O", "tags": "0111010001010011100100100000110011000100101011101110101000011010111101111122111211212222112221121111121221112222222211111211121212211212222112221111111111111111111", "positions_angstrom": [[2.293, 9.936, 7.26], [7.528, 9.745, 10.618], [7.971, 7.134, 14.036], [8.019, 1.204, 12.87], [10.026, 10.475, 7.466], [8.804, 6.263, 12.96], [7.614, 9.796, 6.157], [3.198, 8.731, 6.666], [0.568, 2.601, 8.734], [6.381, 7.072, 13.642], [9.346, 1.275, 5.369], [5.129, 6.893, 14.665], [1.461, 1.271, 8.741], [9.196, 4.045, 5.5], [1.907, 10.399, 12.51], [5.211, 5.38, 9.423], [2.038, 8.055, 11.631], [6.15, 9.936, 8.312], [1.002, 10.329, 8.16], [6.494, 2.615, 10.244], [3.392, 6.002, 7.542], [3.493, 7.612, 7.819], [5.937, 4.137, 10.208], [0.441, 7.893, 5.866], [5.853, 1.203, 6.351], [0.282, 7.858, 7.507], [1.754, 5.787, 7.609], [6.083, 5.442, 6.808], [8.331, 8.717, 13.98], [5.884, 1.325, 11.045], [0.398, 6.431, 8.318], [9.341, 2.633, 6.289], [4.808, 9.49, 10.533], [10.499, 10.406, 13.891], [2.081, 8.043, 5.594], [0.166, 2.857, 7.192], [4.703, 9.292, 6.184], [0.88, 1.058, 13.038], [6.062, 10.117, 6.696], [10.09, 9.16, 5.285], [1.155, 8.064, 14.165], [6.029, 2.026, 8.812], [3.198, 2.766, 14.146], [9.2, 10.286, 6.06], [0.945, 9.42, 9.507], [10.368, 1.628, 11.898], [0.792, 8.248, 10.581], [9.614, 5.577, 7.722], [10.288, 8.815, 11.793], [1.001, 9.081, 12.973], [0.331, 3.607, 9.84], [6.267, 6.156, 8.251], [1.828, 6.496, 16.401], [4.55, 5.86, 6.341], [2.914, 10.02, 16.304], [10.116, 6.56, 5.354], [7.469, 5.895, 6.035], [5.995, 3.833, 6.812], [8.076, 2.392, 7.269], [6.137, 10.131, 9.976], [4.249, 2.824, 12.966], [9.087, 5.544, 6.146], [8.888, 2.325, 12.071], [3.85, 4.76, 8.512], [2.854, 4.186, 14.875], [1.67, 2.202, 13.82], [4.721, 6.437, 10.493], [7.571, 1.853, 16.214], [6.465, 2.39, 7.294], [8.07, 2.693, 10.695], [0.404, 6.845, 9.87], [9.883, 5.052, 13.203], [6.422, 4.396, 20.044], [7.783, 0.792, 19.484], [4.595, 0.462, 21.706], [8.087, 1.724, 23.285], [2.741, 9.783, 20.121], [1.114, 5.298, 19.51], [3.075, 1.457, 17.145], [6.333, 2.875, 23.714], [4.079, 3.223, 17.473], [9.338, 8.49, 18.604], [9.833, 4.31, 22.182], [7.707, 2.195, 17.838], [4.594, 5.712, 21.7], [9.84, 0.433, 23.659], [1.083, 0.467, 21.701], [4.589, 6.971, 23.282], [0.813, 9.38, 18.268], [0.772, 4.318, 17.731], [9.842, 8.125, 23.712], [8.09, 8.44, 21.899], [4.592, 8.439, 21.893], [4.424, 8.486, 18.652], [6.458, 9.774, 20.091], [4.588, 1.724, 23.285], [5.909, 1.749, 19.688], [4.338, 6.872, 19.732], [10.321, 6.624, 18.659], [4.639, 3.348, 19.384], [8.154, 6.387, 15.477], [1.084, 1.725, 23.284], [9.732, 8.1, 16.597], [1.084, 3.191, 21.892], [1.086, 6.975, 23.279], [2.45, 6.852, 19.295], [9.817, 4.441, 20.077], [9.896, 2.736, 17.742], [6.343, 0.434, 23.656], [4.586, 3.186, 21.89], [2.836, 5.682, 23.644], [9.84, 9.562, 22.185], [8.082, 5.717, 21.701], [2.835, 4.305, 22.18], [8.084, 3.19, 21.894], [1.078, 5.715, 21.699], [8.624, 4.721, 17.502], [4.752, 5.477, 18.483], [7.779, 7.234, 19.09], [10.095, 6.085, 16.574], [5.038, 10.124, 13.684], [2.837, 8.122, 23.71], [2.878, 4.283, 20.072], [4.627, 10.489, 19.504], [1.1, 1.544, 17.693], [6.337, 5.682, 23.658], [8.318, 10.076, 17.905], [6.337, 8.124, 23.715], [4.886, 10.054, 15.624], [6.342, 9.557, 22.188], [8.095, 0.467, 21.703], [1.02, 0.394, 19.536], [8.1, 5.378, 19.463], [6.335, 4.309, 22.184], [4.872, 0.483, 17.544], [9.834, 2.876, 23.712], [2.837, 0.433, 23.652], [8.088, 6.972, 23.286], [2.836, 2.874, 23.71], [4.952, 8.091, 15.758], [9.776, 9.754, 20.14], [1.089, 8.442, 21.888], [9.833, 5.683, 23.654], [2.84, 9.558, 22.185], [1.895, 6.066, 14.02], [9.738, 1.711, 19.444], [9.102, 9.927, 15.591], [2.411, 8.315, 17.476], [5.298, 5.568, 15.588], [6.951, 0.425, 15.656], [10.386, 5.143, 14.811], [3.534, 5.076, 16.68], [4.203, 7.972, 11.712], [9.246, 1.699, 16.03], [5.844, 1.472, 13.241], [8.529, 9.793, 12.239], [7.089, 4.823, 16.0], [6.894, 3.014, 15.362], [9.085, 3.666, 12.953], [3.867, 6.878, 13.66], [0.756, 5.316, 12.464], [3.224, 1.601, 19.266], [3.87, 1.716, 15.25]]}, "structure_after_r2SCAN": {"cell_angstrom": [10.5, 10.5, 29.0], "elements": "O O Si O O O O Si Si O O Si O O O Si O O Si Si Si O O Si O O O Si O O Si Si O O O O O Si Si O O O Si Si O O Si O O Si O O O O O O O O O Si O Si Si O O O O Si Si O O Si O Hf O Hf O Hf Hf O O Hf Hf O O O O Hf O O O O O O O Hf O Hf O Hf O Hf O O Hf O O Hf O O O Hf O Hf O O O O O Hf O O O Hf O O O O Hf Hf O Hf Hf Hf O O O Hf O O O O O Hf Yb O Yb Yb O O O Yb Yb O Yb Mg Mg O O O O O O", "tags": "0111010001010011100100100000110011000100101011101110101000011010111101111122111211212222112221121111121221112222222211111211121212211212222112221111111111111111111", "positions_angstrom": [[2.293, 9.936, 7.26], [7.216, 9.56, 10.727], [7.777, 6.921, 13.841], [7.827, 1.05, 12.851], [10.026, 10.475, 7.466], [8.618, 6.089, 12.744], [7.614, 9.796, 6.157], [3.198, 8.731, 6.666], [0.568, 2.601, 8.734], [6.179, 6.88, 13.475], [9.346, 1.275, 5.369], [4.971, 6.711, 14.561], [1.461, 1.271, 8.741], [9.196, 4.045, 5.5], [1.768, 10.296, 12.551], [5.191, 5.407, 9.445], [1.95, 8.006, 11.672], [6.15, 9.936, 8.312], [1.002, 10.329, 8.16], [6.368, 2.593, 10.255], [3.392, 6.002, 7.542], [3.493, 7.612, 7.819], [5.852, 4.127, 10.246], [0.441, 7.893, 5.866], [5.853, 1.203, 6.351], [0.282, 7.858, 7.507], [1.754, 5.787, 7.609], [6.083, 5.442, 6.808], [8.156, 8.502, 13.85], [5.733, 1.252, 10.983], [0.398, 6.431, 8.318], [9.341, 2.633, 6.289], [4.525, 9.521, 10.374], [10.302, 10.267, 13.863], [2.081, 8.043, 5.594], [0.166, 2.857, 7.192], [4.703, 9.292, 6.184], [0.668, 0.912, 12.996], [6.062, 10.117, 6.696], [10.09, 9.16, 5.285], [0.939, 7.906, 14.13], [6.029, 2.026, 8.812], [2.979, 2.596, 13.986], [9.2, 10.286, 6.06], [0.933, 9.409, 9.506], [10.154, 1.403, 11.821], [0.752, 8.224, 10.556], [9.614, 5.577, 7.722], [10.186, 8.742, 11.732], [0.889, 8.937, 12.94], [0.268, 3.569, 9.86], [6.267, 6.156, 8.251], [1.572, 6.257, 16.29], [4.55, 5.86, 6.341], [2.63, 9.749, 16.186], [10.116, 6.56, 5.354], [7.469, 5.895, 6.035], [5.995, 3.833, 6.812], [8.076, 2.392, 7.269], [5.939, 10.106, 9.959], [4.062, 2.596, 12.833], [9.087, 5.544, 6.146], [8.712, 2.156, 12.051], [3.85, 4.76, 8.512], [2.692, 4.043, 14.679], [1.41, 2.123, 13.718], [4.708, 6.489, 10.502], [7.237, 1.606, 16.027], [6.465, 2.39, 7.294], [7.936, 2.594, 10.694], [0.383, 6.819, 9.864], [9.726, 4.91, 13.018], [6.07, 4.069, 19.825], [7.394, 0.505, 19.257], [4.207, 0.143, 21.452], [7.699, 1.405, 23.03], [2.339, 9.473, 19.847], [0.76, 5.035, 19.284], [2.741, 1.196, 16.942], [5.945, 2.556, 23.459], [3.69, 2.975, 17.292], [8.925, 8.194, 18.387], [9.445, 3.991, 21.928], [7.327, 1.943, 17.654], [4.206, 5.393, 21.446], [9.452, 0.115, 23.405], [0.696, 0.148, 21.447], [4.201, 6.653, 23.028], [0.374, 9.208, 17.974], [0.393, 4.097, 17.511], [9.454, 7.806, 23.457], [7.702, 8.121, 21.644], [4.204, 8.12, 21.639], [4.072, 8.207, 18.45], [6.081, 9.475, 19.859], [4.2, 1.405, 23.03], [5.538, 1.453, 19.492], [4.008, 6.621, 19.554], [9.992, 6.396, 18.501], [4.266, 3.051, 19.185], [7.94, 6.102, 15.25], [0.696, 1.406, 23.029], [9.387, 7.816, 16.432], [0.696, 2.872, 21.638], [0.698, 6.656, 23.024], [2.123, 6.565, 19.147], [9.448, 4.13, 19.823], [9.54, 2.5, 17.583], [5.956, 0.115, 23.402], [4.199, 2.867, 21.636], [2.448, 5.363, 23.39], [9.452, 9.243, 21.931], [7.695, 5.399, 21.447], [2.447, 3.986, 21.925], [7.696, 2.872, 21.64], [0.69, 5.396, 21.444], [8.297, 4.445, 17.286], [4.425, 5.202, 18.35], [7.4, 6.918, 18.874], [9.819, 5.82, 16.389], [4.766, 9.814, 13.5], [2.449, 7.803, 23.456], [2.476, 3.958, 19.845], [4.258, 10.198, 19.265], [0.764, 1.362, 17.527], [5.95, 5.363, 23.404], [7.941, 9.8, 17.695], [5.949, 7.805, 23.461], [4.596, 9.803, 15.463], [5.955, 9.238, 21.933], [7.707, 0.148, 21.449], [0.621, 0.135, 19.293], [7.719, 5.066, 19.227], [5.948, 3.99, 21.93], [4.561, 0.259, 17.351], [9.447, 2.557, 23.457], [2.449, 0.114, 23.398], [7.701, 6.653, 23.032], [2.448, 2.555, 23.456], [4.917, 7.904, 15.668], [9.413, 9.422, 19.912], [0.701, 8.123, 21.634], [9.446, 5.364, 23.4], [2.452, 9.239, 21.931], [1.718, 5.932, 13.857], [9.351, 1.394, 19.233], [8.856, 9.69, 15.468], [2.025, 8.082, 17.39], [5.097, 5.361, 15.452], [6.611, 0.194, 15.446], [10.23, 5.024, 14.619], [3.301, 4.874, 16.508], [4.197, 8.065, 11.755], [8.912, 1.468, 15.886], [5.633, 1.232, 13.17], [8.409, 9.657, 12.176], [6.853, 4.56, 15.747], [6.578, 2.756, 15.138], [8.964, 3.49, 12.92], [3.668, 6.784, 13.625], [0.595, 5.2, 12.284], [2.879, 1.302, 19.054], [3.571, 1.472, 15.076]]}, "run_times": ["melt and quench of 2 cells with the learned potential PET-MAD, 64 runs (163 atoms): 2,110 to 5,695 s each on 4 vCPUs (AMD EPYC, Intel Xeon).", "r²SCAN relaxation in VASP, 128 runs (163 atoms): 940 to 15,876 s each on 16 vCPUs (AMD EPYC, Intel Xeon).", "HSE06 single point in VASP, 4 runs (163 atoms): 1,570 to 2,206 s each on 16 vCPUs (AMD EPYC)."]}